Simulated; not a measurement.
{"formula": "Na2ZnPH", "space_group": "P2_1/m", "property": "refractive index and optical absorption", "method": {"name": "r²SCAN by independent particles, moved to HSE06's gap, without excitons, local fields, phonons or spin–orbit coupling", "program": "dft", "known_error": "In our tests on 54 crystals with direct gaps over 1.2 eV, it missed the refractive index measured below the gap by 3% on average, while Abbe numbers were about a quarter too high, and absorption near the edge was often only half the measured."}, "notes": ["The onsets share the error of HSE06's gap. In our tests on 150 semiconductors to which it gave 1 to 4 eV, HSE06 missed the measured gap by 0.3 eV on average, and was up to about 1 eV too narrow in ionic ones.", "Coordinates of k are in the reciprocal axes of the conventional cell.", "The remaining notes are on the crystal's structure and ground state.", "The gap in r²SCAN is typically 20 to 30% too narrow, by our tests."], "structure": {"cell": {"a": 6.254, "b": 4.001, "c": 7.098, "beta": 107.52}, "sites": [["Na", "2e", 0.1117, 0.25, 0.3771], ["Na", "2e", 0.2639, 0.25, 0.9544], ["Zn", "2e", 0.5717, 0.25, 0.668], ["P", "2e", 0.6369, 0.25, 0.3227], ["H", "2e", 0.8398, 0.25, 0.8301]], "relaxed_in": "r²SCAN", "starting_structure": "a calculated one from the Alexandria database"}, "values": {"refractive_index_at_long_wavelengths": 2.43, "electronic_permittivity": 5.92, "refractive_index_at_589_nm": 2.65, "refractive_index_at_589_nm_by_polarisation": {"at 43° from a": 2.46, "at 26° from c": 2.7, "along b": 2.79}, "birefringence_at_long_wavelengths": 0.233, "birefringence_at_589_nm": 0.329, "abbe_number": null, "onset_of_direct_absorption_at_1_per_μm_eV": 2.73, "onset_above_band_gap_eV": 0.5, "onset_of_direct_absorption_at_10_per_μm_eV": 3.34, "direct_absorption_at_589_nm_per_μm": 0, "efficiency_of_an_ideal_solar_cell_0.5_μm_thick_by_direct_absorption_percent": 7.8}, "ground_state": {"method": "r²SCAN", "program": "dft", "energy_above_hull_meV_per_atom": 17, "magnetic_order": "none"}, "notes_on_the_results": {"notes": ["Every transition is moved up by 0.46 eV, which makes the least direct gap 2.52 eV, as in HSE06. The band gap in HSE06 is 2.23 eV, and without phonons nothing is absorbed between the two.", "The transition across r²SCAN's least direct gap, at a point near k = (0.46, 0, 0.07), is weak: its Kane energy 2|p|²/m is 0.13 eV, as a mean over polarisations. The first transition at that point whose mean Kane energy is 1 eV or more lies 0.91 eV higher.", "Some polarisation reaches 1 per μm at 2.55 eV, and at 3.18 eV all of them do, a spread of 0.63 eV. The first polarisation lies along b and the last at 49° from c, 90° apart.", "Up to 10 eV, the mean ε₂, smoothed by 0.1 eV, has a peak of 11 at 4.5 eV.", "The mean index rises by 0.2316 from 656 to 486 nm, for an Abbe number of 7.2, which doesn't count, since the crystal absorbs at or near those wavelengths.", "Sunlight (AM1.5G) offers 10.2 mA/cm² above the band gap of 2.23 eV, of which a film 500 nm thick on a mirror, with no reflection at its front, absorbs 4.4 by direct transitions. With only the radiative loss of a perfect absorber with that gap, a film's efficiency would be 7.8%."]}, "run_times": {"this_property": ["HSE06 single point with band energies (10 atoms, 54 k-points, bands at 8 k-points): 9 s on 16 vCPUs (Intel Xeon).", "r²SCAN single point with independent-particle optics (10 atoms, 100 k-points, 50-point k-mesh for the optics, 71 bands, k·p interpolation between the k-points): 32 s on 4 vCPUs (Intel Xeon).", "r²SCAN single point with independent-particle optics (10 atoms, 100 k-points, 1 k-point for the optics, 16 empty bands): 13 s on 4 vCPUs (Intel Xeon).", "Together these used 5.4 vCPU-minutes."]}}